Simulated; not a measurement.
{"fragment": "CCH2CHC", "formula": "C4H3", "covered_by": "O*, 6 in the cell, or 5.6 a nm²", "face": "Rh(211)", "about": "Part of a network of reactions for the thermal atomic layer deposition of Rh on itself. The slab was cut from the crystal at rev-vdW-DF2's lattice (a = 3.811 Å), and is 8.4 Å thick, with its lowest 50% of atoms held. It has (111) terraces three atoms wide, between (100) steps. In rev-vdW-DF2's tests of this slab with Cl, CO and an adatom, a finer k-mesh than the energies' moved an energy of adsorption by up to 0.02 eV (1.3%), a wider cell (where the site was the same) by 0.006 eV (0.4%), and more held layers by 0.03 eV (1.7%), where the percentages are of those energies' mean size. The clean slab has no moment in rev-vdW-DF2, but r²SCAN+rVV10 has a magnetic state that is 2 meV an atom lower, which isn't used.", "method": "Plane-wave PAW DFT in our DFT code. rev-vdW-DF2 made the structures and vibrations, from starts that learned potentials proposed, and r²SCAN+rVV10, optB88-vdW and RPBE are single points on those structures. optB88-vdW is close kin to rev-vdW-DF2, so their agreement shows little. RPBE has no dispersion, so it binds large fragments too weakly, to the slab and to each other. A star marks what is adsorbed. Energies are electronic, with no zero-point energy unless they say so. PET-MAD ran with D3 dispersion. The slab is Rh72, with its lowest 36 atoms held, in a cell of 1.07 nm² by 25 Å, with a dipole correction. Its k-mesh is 2×2 shifted for structures and 3×3 for energies, which are extrapolated from a Gaussian smearing of 0.2 eV. Each energy had a search for lower electronic states. rev-vdW-DF2's also tested for a magnet, and the other methods have spin only where it found one. In a bond or a structure the slab's atoms are marked (s) and the layer's (l), and z is from the slab's highest atom under the layer alone. Atoms count as bonded within 1.22 times the sum of their covalent radii plus 0.1 Å, and hollows of different stacking aren't told apart. Wavenumbers are with the slab held still, so by the reduced mass the stretch of a bond to one of its atoms is too low, by up to about half where that atom is much the lighter. The layer is held still too, so the stretch of a heavy atom's bond to one of its light atoms can be several times too low. The layer's copies are spectators, and whatever the equation names is added to them. Every structure has that same count, which stay whole on the slab but are arranged anew, and its energy is taken against the layer alone, as its own search arranged it, which needn't be the lowest way. What is added can squeeze the spectators into the rest of a small cell, which can cost more than on a wide face at this coverage. Only a metal atom that is added, bare or in a complex, may bond to spectators, and not if one of its ligands is their like. Any other bond to one counts as another species, and so as another step. Whether such a layer would form, or last at a process's temperature, isn't tested here.", "the_layer_alone_in_rev-vdW-DF2": {"copies_by_their_bonds": {"O to 3 Rh": 6}}, "known_errors": ["Against 9 binding energies of H, O and small molecules on Ru, Rh and Ir, derived from measurements, the mean absolute error was 0.33 eV (29% of the mean size) in rev-vdW-DF2, 0.49 (43%) in r²SCAN+rVV10, 0.33 (29%) in optB88-vdW and 0.29 (25%) in RPBE. In rev-vdW-DF2, all of them were too strong. RPBE's error is mostly that of NH₃ and two alkanes, which it binds too weakly or not at all. In rev-vdW-DF2, 7 differences between them of over 0.2 eV (0.61 on average) were 25% off, and 100% had the right sign. So rev-vdW-DF2 missed our pass mark (0.2 eV and 25%, with differences under 50% off and 85% right in sign). Trends between faces are barely tested. No measured case had a halogen, a precursor or a large ligand, or was on Mo or a compound.", "That check is of clean faces. Among spectators only two values were checked, water's binding among O on Ru and CO's barrier to burning among O on Rh (with 0.44 of a layer, against the measured 0.5), and the mean absolute error was 0.18 eV (20% of the mean size) in rev-vdW-DF2, 0.33 (37%) in r²SCAN+rVV10, 0.18 (21%) in optB88-vdW and 0.27 (30%) in RPBE. These are too few for a pass.", "A lower arrangement may exist. A fragment that is no step's reactant has seldom had such a start.", "Of 161 random states and tops on covered faces, a search twice as long from another seed found one lower by over 0.1 eV for 29 (18%), by 1.12 eV at most, and only a higher one for 25. It found one for 1 of the 2 that had none.", "In 14 random cases with no spin in the narrower cells, VASP's r²SCAN+rVV10 gave the saddles' heights over their two ends within 0.008 eV of this program's on average (1.0% of their mean size), and 0.04 eV at worst."], "search": "The learned potential PET-MAD relaxed 68 starts, and then 48 changes to the lowest. Some were set aside, as it bonded to a spectator (6 starts); it broke up (3 starts). Another learned potential relaxed the lowest again. DFT relaxed 4 of the proposed structures.", "reaction": "4 CH4(g) → CCH2CHC* + 6.5 H2(g)", "its_energy_eV": {"covered": {"rev-vdW-DF2": 4.17, "r²SCAN+rVV10": 4.54, "optB88-vdW": 4.33, "RPBE": 5.8, "range": "1.63 eV, 35% of their mean size (0.37 eV without RPBE)", "signs": "agree"}, "clean": {"rev-vdW-DF2": 3.46, "r²SCAN+rVV10": 3.74, "optB88-vdW": 3.63, "RPBE": 5.05}}, "rise_from_the_clean_face_eV": {"rev-vdW-DF2": 0.71, "r²SCAN+rVV10": 0.8, "optB88-vdW": 0.7, "RPBE": 0.75, "range": "0.10 eV, 14% of their mean size (0.10 eV without RPBE)", "signs": "agree"}, "in_rev-vdW-DF2": {"bonded": "C to 3 Rh (×2); C to 1 Rh", "bonded_on_the_clean_face": "C to 3 Rh (×2); C to 1 Rh", "bonds_to_the_slab_Å": {"C1–Rh(s)": [1.93, 2.01, 2.11], "C2–Rh(s)": [2.19], "C7–Rh(s)": [1.93, 1.98, 1.98]}, "own_bonds_Å": {"C1–C2": 1.42, "C2–H3": 1.1, "C2–C4": 1.51, "C4–H5": 1.11, "C4–H6": 1.1, "C4–C7": 1.49}, "bader_charge_e": -0.43, "bader_charges_e": {"C1": -0.34, "C2": -0.05, "H3": 0.07, "C4": 0.06, "H5": 0.06, "H6": 0.06, "C7": -0.28}, "work_function_eV": {"the_layer_alone": 5.67, "with_it": 5.23}, "wavenumbers_cm-1": "202 272 305 331 382 450 459 630 718 784 884 938 1065 1099 1144 1219 1327 1379 2897 2940 3011", "to_the_nearest_spectators_Å": ["C7–O(l) 2.85", "H6–O(l) 3.23", "C7–O(l) 3.24"], "structure_Å": "C1 0.00 0.00 0.17; C2 -0.53 0.66 1.31; H3 -0.62 0.11 2.25; C4 -0.39 2.16 1.40; H5 0.42 2.44 2.10; H6 -1.32 2.64 1.77; C7 -0.09 2.63 0.02; Rh(s) 1.22 -0.04 -1.43; Rh(s) -2.09 -0.05 -0.06; Rh(s) -0.08 -1.91 -0.05; Rh(s) -0.81 1.71 -1.58; Rh(s) -0.42 4.34 -0.80; Rh(s) 1.73 2.56 -0.78; O(l) 0.48 5.30 0.82; O(l) -4.08 3.38 0.25; O(l) 3.00 1.85 0.65"}, "run_times": ["a search for a fragment's layers with the learned potential PET-MAD (97 atoms): 5,657 s on 16 vCPUs (AMD EPYC).", "anneals by molecular dynamics, and relaxations with a learned potential, and not DFT (78 atoms): 107 s on one shared H100.", "relaxations with a learned potential, and not DFT, 2 runs (78 to 85 atoms): 2 s each on one shared H100.", "rev-vdW-DF2 relaxation of a slab in our DFT code, 9 runs (78 to 85 atoms): 67 to 233 s each on 16 vCPUs (AMD EPYC, Intel Xeon).", "rev-vdW-DF2 single point on a slab in our DFT code, with a search for lower electronic states, 4 runs (78 to 85 atoms): 56 to 467 s each on 16 vCPUs (AMD EPYC, Intel Xeon).", "a search for a fragment's poses with the learned potential PET-MAD (79 atoms): 393 s on 16 vCPUs (AMD EPYC).", "a search for a fragment's poses among spectators with the learned potential PET-MAD (85 atoms): 623 s on 16 vCPUs (Intel Xeon).", "r²SCAN+rVV10 single point on a slab in our DFT code, with a search for lower electronic states, 2 runs (78 to 85 atoms): 257 to 267 s each on 16 vCPUs (AMD EPYC).", "optB88-vdW single point on a slab in our DFT code, with a search for lower electronic states, 2 runs (78 to 85 atoms): 61 to 75 s each on 16 vCPUs (AMD EPYC).", "RPBE single point on a slab in our DFT code, with a search for lower electronic states, 2 runs (78 to 85 atoms): 59 to 69 s each on 16 vCPUs (AMD EPYC).", "rev-vdW-DF2 force constants of an adsorbate by finite differences in our DFT code, 2 runs (85 atoms): 488 to 515 s each on 16 vCPUs (AMD EPYC, Intel Xeon)."]}